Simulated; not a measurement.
{"formula": "ZrVO4", "space_group": "I4_1md", "property": "magnetocrystalline anisotropy and orbital moments", "method": {"name": "r²SCAN with spin–orbit coupling, by second variation with a local stand-in for r²SCAN's exchange–correlation kernel in the spins' response", "program": "dft", "known_error": "On insulators with first-row d³ or high-spin d⁵ ions in our tests, it missed the measured anisotropy by up to 0.35 meV per magnetic atom."}, "notes": ["The finest k-mesh has 2,048 points, with 84 empty bands and a smearing of 0.1 eV.", "The remaining notes are on the crystal's structure and ground state.", "r²SCAN+U can choose the wrong magnetic order, or give one to a crystal that really has none.", "A U can give moments to a compound with one d electron that really has none, as it does the metal SrVO₃, and VO₂, whose ions really pair."], "caution": "Some of these results are doubtful; see the notes after them.", "structure": {"cell": {"a": 6.662, "c": 6.137}, "sites": [["Zr", "4a", 0, 0, 0], ["V", "4a", 0, 0, 0.4998], ["O", "8b", 0, 0.1919, 0.2729], ["O", "8b", 0, 0.1971, 0.7344]], "relaxed_in": "r²SCAN+U (U = 1 eV on V)", "starting_structure": "a calculated one from the Alexandria database"}, "values": {"anisotropy_constant_MJ_per_m3": null}, "ground_state": {"method": "r²SCAN+U", "program": "dft", "energy_above_hull_meV_per_atom": 104, "magnetic_order": "ferromagnetic"}, "notes_on_the_results": {"notes": ["None of the figures below is given as a value, since r²SCAN loses the gap that the crystal has in its ground state.", "Spin–orbit coupling is added to the collinear state by second variation. In r²SCAN the spin moments within atomic spheres are V 0.82 μB. This calculation leaves out the U, so its moments and gap differ from the ground state's. The net spin moment gives μ₀M = 0.17 T.", "The easy axis comes out as c. Spins at right angles to it, along a, cost 0.0171 meV per magnetic atom more, so K = 0.040 MJ/m³, to within about 0.003 from the k-points and their smearing.", "Orbital moments within atomic spheres, in second variation, with the spins along c and then along a, and positive where parallel to the atom's spin: V −0.013 and −0.026 μB.", "The remaining notes are on the crystal's structure and ground state.", "Another structure of this formula, one from Alexandria in space group P2/c, lies 98 meV per atom below the crystal."]}, "run_times": {"this_property": ["r²SCAN single point with force-theorem magnetic anisotropy, 2 runs (12 atoms, spin-polarised): 77 s (5×5×5 k-mesh) and 86 s (256 k-points) on 4 vCPUs.", "r²SCAN single point with force-theorem magnetic anisotropy (12 atoms, 256 k-points, 2,048-point k-mesh for the non-self-consistent bands, spin-polarised): 87 s on 16 vCPUs (AMD EPYC).", "pymatgen, Ewald sums of magnetic dipoles: 1 s on 4 vCPUs (AMD EPYC).", "Together these used 34 vCPU-minutes."]}}